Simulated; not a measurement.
{"material": "NbC on BP(001)", "family": "semiconductors under one contact", "design": {"semiconductor": "BP", "face": "(001)", "contact": "NbC"}, "name": "NbC on BP(001)", "semiconductor": "BP", "semiconductor_face": "(001)", "contact": "NbC", "contact_structure": "rock salt", "contact_space_group": "Fm-3m", "spin": "none, so any magnetic order is left out", "terminating_element": null, "segregated_element": null, "method": "Periodic cells of alternating semiconductor and contact, each with two interfaces and its own orientation of the contact, which takes the strain. The learned potential PET-MAD chose each cell's endings and arrangement. Our DFT code then relaxed all but the semiconductor's middle in r²SCAN (PAW, 480 eV). A barrier joins r²SCAN's Fermi level to the bulk's HSE06 band edges through the electrostatic potential in that middle, with spin–orbit coupling in the valence edge. It and the interface energy are means of the cell's two interfaces. The interface energy is against the bulk semiconductor and the strained contact, whose strain energy is the learned potential's, at the chemical potentials given, which are in the middle of any range that is left free, and against the pure element for any added atoms. That with no reservoir has each cell at the potentials that favour it least, of those that the two crystals allow. A relaxation has settled once its forces are under 0.12 eV/Å and the next step promises under 0.03 eV, or once they are under 0.35 eV/Å and two steps have gained under 0.03 eV.", "check_against_measurements": {"summary": "The calculated electron barriers were compared with 84 published values, for cleanly laid metals and a few silicides on 16 semiconductors, and their difference between two semiconductors under one contact was 0.42 eV off (root mean square), or 0.38 eV without two partly finished cases. Diamond, SiC, GaN and ZnO were then set aside, as their barriers had been 0.6 to 1.2 eV off in separate checks of changing the contact, and on the other eleven it was 0.30 eV off, against 0.58 eV for predicting none, with barriers that were 0.16 eV too low on average, and nearly 0.4 eV on ZnS, ZnTe and CdTe. The difference between two contacts on one III–V crystal was worse than predicting none, and so was that between two nitrides or other such compounds on Si or Ge. On Ge, counting a later comparison, six of the seven contacts that were calculated under 0.35 eV measure 0.49 to 0.60. The ordered alloys, InAs, GaSb, AlSb, AlP, BP, BAs, BeTe, CdSe, the polar faces of CdS, compound contacts on any of these but Si and Ge, hole barriers, interface energies and the effect of changing the face are unchecked.", "properties": {"electron barrier": {"bar": "missed, with an error in a change of 0.42 eV, against a bar of 0.40 and 1.50 for predicting no change, once two partly finished cases are counted", "least_change_taken_as_resolved": "0.45 eV"}}, "failed": {"a barrier's change between two contacts on one III–V crystal": "an error in a change of 0.22 eV, against a bar of 0.40 and 0.17 for predicting no change", "a barrier's change between two nitrides or other such compounds on Si or Ge": "an error in a change of 0.36 eV, against a bar of 0.40 and 0.26 for predicting no change"}}, "notes": ["every interface is clean and at 0 K; the search lets the outer 3 to 4 Å of each crystal mix, which for a reactive metal can take up most or all of the contact, as that may be only 11 Å thick", "the search is short and can miss the lowest arrangement, and the barriers have no image lowering or band bending", "the k-mesh is shifted to leave out the zone's centre, so states at a band's very edge aren't sampled; a negative barrier means that the Fermi level lies in the band, and its size is rough", "VASP supplied the band edges' small steps from the k-mesh to the true extrema, and the spin–orbit shift"], "caution": "Some of these results are doubtful; see the notes after them.", "electron_barrier_eV": 1.44, "hole_barrier_eV": 0.51, "hse06_band_gap_eV": 1.95, "interface_energy_J_per_m2": 1.44, "interface_energy_with_no_reservoir_J_per_m2": 2.3, "values_are": "means over the cells", "cells_without_a_result": 0, "barrier_standard_error_eV": 0.11, "barrier_standard_error_is": "from these cells' scatter", "chemical_potentials_against_the_elements_eV": {"B": -0.48, "P": -0.48, "Nb": -0.69, "C": -0.69}, "cells": [{"contact_face": "(100)", "contact_strains_percent": [1.1, 1.1], "area_angstrom2": 41.1, "formula": "C20B36Nb24P40", "electron_barrier_eV": 1.55, "hole_barrier_eV": 0.39, "interface_energy_J_per_m2": 1.28, "k_mesh": [4, 4, 1], "largest_force_eV_per_angstrom": 0.093, "relaxation_settled": true, "thickest_mixed_layer_angstrom": 0.0, "contact_atoms": 44, "contact_atoms_over_3.6_angstrom_from_the_semiconductors": 32, "structure_from_the_learned_potential": {"lattice_angstrom": [[6.409, 0.0, 0.0], [0.0, 6.409, 0.0], [1.57, 1.597, 35.678]], "species": ["C", "C", "C", "C", "Nb", "Nb", "Nb", "Nb", "C", "C", "Nb", "Nb", "Nb", "Nb", "P", "P", "P", "P", "B", "B", "B", "B", "P", "P", "P", "P", "B", "B", "B", "B", "P", "P", "P", "P", "B", "B", "B", "B", "P", "P", "P", "P", "B", "B", "B", "B", "P", "P", "P", "P", "B", "B", "B", "B", "P", "P", "P", "P", "B", "B", "B", "B", "P", "P", "P", "P", "B", "B", "B", "B", "P", "P", "P", "P", "B", "B", "B", "B", "P", "P", "P", "P", "B", "B", "B", "B", "P", "P", "P", "P", "C", "C", "Nb", "Nb", "Nb", "Nb", "Nb", "Nb", "Nb", "Nb", "C", "C", "C", "C", "Nb", "Nb", "Nb", "Nb", "C", "C", "C", "C", "Nb", "Nb", "Nb", "Nb", "C", "C", "C", "C"], "cartesian_positions_angstrom": [[4.839, 1.598, -14.433], [1.608, 1.598, -14.451], [1.608, 4.802, -14.451], [4.839, 4.803, -14.433], [3.226, 3.202, -14.552], [3.226, 6.406, -14.552], [0.017, 6.407, -14.514], [0.017, 3.203, -14.514], [3.218, 6.408, -12.321], [3.218, 3.203, -12.321], [1.774, 1.602, -12.262], [1.774, 4.807, -12.262], [4.662, 1.602, -12.255], [4.662, 4.806, -12.255], [1.555, 3.206, -10.223], [1.555, 6.411, -10.223], [4.86, 3.206, -10.216], [4.859, 6.41, -10.216], [3.205, 6.411, -9.115], [3.205, 3.207, -9.116], [0.003, 3.205, -9.049], [0.003, 6.409, -9.05], [3.206, 4.809, -7.962], [3.205, 1.604, -7.962], [0.004, 4.808, -7.922], [0.004, 1.602, -7.922], [4.801, 4.808, -6.805], [1.613, 4.808, -6.803], [4.801, 1.604, -6.806], [1.612, 1.603, -6.803], [1.609, 0.0, -5.67], [1.609, 3.205, -5.67], [4.803, 0.001, -5.672], [4.803, 3.205, -5.672], [3.206, 3.205, -4.532], [3.207, 0.0, -4.532], [6.41, 3.205, -4.536], [6.41, 0.0, -4.536], [3.205, 4.807, -3.399], [3.205, 1.602, -3.399], [6.409, 4.807, -3.399], [6.409, 1.602, -3.399], [4.807, 1.602, -2.266], [4.807, 4.807, -2.266], [1.602, 1.602, -2.266], [1.602, 4.807, -2.266], [4.807, 3.205, -1.133], [4.807, 0.0, -1.133], [1.602, 3.205, -1.133], [1.602, 0.0, -1.133], [0.0, 0.0, 0.0], [0.0, 3.205, 0.0], [3.205, 0.0, 0.0], [3.205, 3.205, 0.0], [0.0, 1.602, 1.133], [0.0, 4.807, 1.133], [3.205, 1.602, 1.133], [3.205, 4.807, 1.133], [1.602, 4.807, 2.266], [1.602, 1.602, 2.266], [4.807, 4.807, 2.266], [4.807, 1.602, 2.266], [1.602, 0.0, 3.399], [1.602, 3.205, 3.399], [4.807, 0.0, 3.399], [4.807, 3.205, 3.399], [3.205, 3.205, 4.528], [3.205, 0.0, 4.528], [-0.0, 3.205, 4.541], [-0.0, 0.0, 4.541], [3.203, 4.807, 5.66], [3.203, 1.602, 5.66], [-0.001, 4.807, 5.684], [-0.001, 1.602, 5.684], [1.616, 1.602, 6.806], [1.616, 4.805, 6.806], [4.79, 4.807, 6.806], [4.79, 1.601, 6.806], [1.624, 6.407, 7.943], [4.781, 3.203, 7.945], [1.624, 3.203, 7.944], [4.781, 6.408, 7.945], [6.408, 3.204, 9.03], [6.408, -0.0, 9.03], [3.201, 6.408, 9.133], [3.202, 3.203, 9.133], [6.408, 4.806, 10.129], [6.408, 1.602, 10.129], [3.198, 1.601, 10.307], [3.198, 4.806, 10.307], [6.405, 6.404, 12.293], [6.405, 3.199, 12.293], [1.465, 4.801, 12.273], [1.465, 1.597, 12.273], [4.938, 1.597, 12.265], [4.938, 4.802, 12.265], [3.198, 3.2, 14.525], [3.198, 6.405, 14.525], [6.395, 6.401, 14.528], [6.395, 3.196, 14.528], [1.596, 1.594, 14.47], [1.596, 4.799, 14.47], [4.791, 4.799, 14.451], [4.791, 1.594, 14.451], [1.587, 1.597, 16.672], [1.587, 4.802, 16.672], [4.799, 1.595, 16.654], [4.799, 4.8, 16.654], [6.401, 3.195, 16.768], [6.401, 6.4, 16.768], [3.19, 3.195, 16.7], [3.19, 6.4, 16.7], [6.392, 6.404, 19.031], [6.392, 3.199, 19.031], [3.196, 6.405, 19.015], [3.196, 3.201, 19.015], [4.792, 1.593, 18.908], [4.792, 4.797, 18.908], [1.591, 1.593, 18.995], [1.591, 4.798, 18.995]]}, "structure_relaxed_in_r2scan": {"lattice_angstrom": [[6.409, 0.0, 0.0], [0.0, 6.409, 0.0], [1.617, 1.602, 35.634]], "species": ["C", "C", "C", "C", "Nb", "Nb", "Nb", "Nb", "C", "C", "Nb", "Nb", "Nb", "Nb", "P", "P", "P", "P", "B", "B", "B", "B", "P", "P", "P", "P", "B", "B", "B", "B", "P", "P", "P", "P", "B", "B", "B", "B", "P", "P", "P", "P", "B", "B", "B", "B", "P", "P", "P", "P", "B", "B", "B", "B", "P", "P", "P", "P", "B", "B", "B", "B", "P", "P", "P", "P", "B", "B", "B", "B", "P", "P", "P", "P", "B", "B", "B", "B", "P", "P", "P", "P", "B", "B", "B", "B", "P", "P", "P", "P", "C", "C", "Nb", "Nb", "Nb", "Nb", "Nb", "Nb", "Nb", "Nb", "C", "C", "C", "C", "Nb", "Nb", "Nb", "Nb", "C", "C", "C", "C", "Nb", "Nb", "Nb", "Nb", "C", "C", "C", "C"], "cartesian_positions_angstrom": [[4.803, 1.602, -14.461], [1.583, 1.602, -14.479], [1.583, 4.807, -14.479], [4.803, 4.807, -14.461], [3.186, 3.205, -14.518], [3.186, 6.41, -14.518], [-0.007, 6.409, -14.518], [-0.007, 3.204, -14.518], [3.19, 6.409, -12.299], [3.19, 3.205, -12.299], [1.759, 1.602, -12.257], [1.759, 4.807, -12.257], [4.627, 1.602, -12.253], [4.627, 4.807, -12.253], [1.551, 3.205, -10.221], [1.55, 6.409, -10.22], [4.86, 3.205, -10.221], [4.86, 6.41, -10.221], [3.204, 6.409, -9.121], [3.204, 3.205, -9.12], [0.0, 3.205, -9.053], [0.0, 6.409, -9.052], [3.204, 4.808, -7.968], [3.205, 1.602, -7.969], [0.001, 4.806, -7.921], [-0.0, 1.603, -7.922], [4.798, 4.807, -6.808], [1.612, 4.807, -6.805], [4.798, 1.602, -6.807], [1.612, 1.602, -6.808], [1.605, 0.001, -5.671], [1.605, 3.204, -5.672], [4.804, -0.0, -5.672], [4.804, 3.205, -5.673], [3.205, 3.205, -4.534], [3.205, -0.0, -4.534], [6.409, 3.205, -4.535], [6.409, -0.0, -4.535], [3.205, 4.807, -3.399], [3.205, 1.602, -3.399], [6.409, 4.807, -3.399], [6.409, 1.602, -3.399], [4.807, 1.602, -2.266], [4.807, 4.807, -2.266], [1.602, 1.602, -2.266], [1.602, 4.807, -2.266], [4.807, 3.205, -1.133], [4.807, 0.0, -1.133], [1.602, 3.205, -1.133], [1.602, 0.0, -1.133], [0.0, 0.0, 0.0], [0.0, 3.205, 0.0], [3.205, 0.0, 0.0], [3.205, 3.205, 0.0], [0.0, 1.602, 1.133], [0.0, 4.807, 1.133], [3.205, 1.602, 1.133], [3.205, 4.807, 1.133], [1.602, 4.807, 2.266], [1.602, 1.602, 2.266], [4.807, 4.807, 2.266], [4.807, 1.602, 2.266], [1.602, 0.0, 3.399], [1.602, 3.205, 3.399], [4.807, 0.0, 3.399], [4.807, 3.205, 3.399], [3.204, 3.203, 4.528], [3.204, 0.003, 4.528], [0.0, 3.202, 4.542], [0.0, 0.003, 4.542], [3.205, 4.807, 5.657], [3.205, 1.603, 5.663], [-0.001, 4.807, 5.683], [-0.001, 1.603, 5.69], [1.619, 1.603, 6.81], [1.619, 4.807, 6.804], [4.789, 4.807, 6.806], [4.789, 1.603, 6.813], [1.621, 6.407, 7.945], [4.788, 3.207, 7.947], [1.621, 3.207, 7.945], [4.788, 6.407, 7.947], [6.409, 3.205, 9.039], [6.409, 0.001, 9.039], [3.204, 6.41, 9.136], [3.204, 3.204, 9.136], [6.409, 4.807, 10.131], [6.409, 1.603, 10.131], [3.205, 1.603, 10.306], [3.205, 4.807, 10.305], [6.41, 6.409, 12.33], [6.41, 3.205, 12.33], [1.486, 4.807, 12.278], [1.486, 1.602, 12.278], [4.924, 1.602, 12.282], [4.924, 4.807, 12.281], [3.204, 3.205, 14.534], [3.204, 6.409, 14.534], [6.41, 6.409, 14.529], [6.41, 3.205, 14.529], [1.594, 1.602, 14.496], [1.594, 4.807, 14.496], [4.818, 4.807, 14.488], [4.818, 1.602, 14.488], [1.625, 1.603, 16.707], [1.625, 4.807, 16.707], [4.785, 1.602, 16.695], [4.785, 4.807, 16.695], [6.406, 3.204, 16.731], [6.406, 6.409, 16.731], [3.209, 3.205, 16.7], [3.209, 6.409, 16.7], [6.428, 6.409, 18.962], [6.428, 3.204, 18.962], [3.188, 6.409, 18.945], [3.188, 3.204, 18.945], [4.814, 1.602, 18.928], [4.814, 4.807, 18.928], [1.598, 1.602, 18.957], [1.598, 4.807, 18.957]]}}, {"contact_face": "(100)", "contact_strains_percent": [1.1, 1.1], "area_angstrom2": 51.3, "formula": "C27B46Nb31P51", "electron_barrier_eV": 1.33, "hole_barrier_eV": 0.62, "interface_energy_J_per_m2": 1.6, "rough_electron_barriers_at_the_semiconductors_upper_and_lower_faces_from_the_field_in_its_middle_eV": [1.22, 1.43], "k_mesh": [4, 4, 1], "largest_force_eV_per_angstrom": 0.109, "relaxation_settled": true, "thickest_mixed_layer_angstrom": 1.0, "contact_atoms": 58, "contact_atoms_over_3.6_angstrom_from_the_semiconductors": 39, "structure_from_the_learned_potential": {"lattice_angstrom": [[3.205, 6.409, 0.0], [-6.409, 3.205, 0.0], [-0.937, 1.664, 36.936]], "species": ["C", "C", "C", "C", "C", "Nb", "Nb", "Nb", "Nb", "Nb", "Nb", "Nb", "Nb", "Nb", "C", "C", "Nb", "C", "C", "P", "P", "P", "P", "P", "P", "B", "B", "B", "B", "B", "P", "P", "P", "P", "P", "B", "B", "B", "B", "B", "P", "P", "P", "P", "P", "B", "B", "B", "B", "B", "P", "P", "P", "P", "P", "B", "B", "B", "B", "B", "P", "P", "P", "P", "P", "B", "B", "B", "B", "B", "P", "P", "P", "P", "P", "B", "B", "B", "B", "B", "P", "P", "P", "P", "P", "B", "B", "B", "B", "B", "P", "P", "P", "P", "P", "B", "B", "B", "B", "B", "P", "P", "P", "P", "P", "B", "B", "B", "B", "B", "B", "P", "P", "P", "P", "Nb", "P", "Nb", "C", "C", "C", "Nb", "Nb", "Nb", "Nb", "Nb", "Nb", "Nb", "Nb", "Nb", "C", "C", "C", "C", "C", "Nb", "Nb", "Nb", "Nb", "Nb", "C", "C", "C", "C", "C", "Nb", "Nb", "Nb", "Nb", "Nb", "C", "C", "C", "C", "C"], "cartesian_positions_angstrom": [[0.058, 1.64, -15.147], [-1.848, 4.206, -15.14], [-3.791, 6.751, -15.112], [-4.45, 2.275, -15.106], [0.695, 6.149, -15.128], [-1.55, 6.452, -15.246], [0.362, 3.97, -15.172], [-4.032, 4.526, -15.157], [-3.446, 8.941, -15.158], [-2.279, 1.955, -15.158], [0.058, 1.649, -13.111], [-1.821, 4.02, -12.957], [-3.977, 6.71, -12.944], [0.875, 6.189, -12.936], [0.344, 3.866, -12.908], [-3.46, 9.04, -12.896], [-4.507, 2.478, -12.866], [-4.115, 4.57, -12.881], [-2.158, 1.94, -12.858], [-1.554, 6.482, -12.033], [-4.789, 3.062, -10.301], [1.549, 5.931, -10.229], [1.689, 3.65, -10.226], [-1.627, 3.747, -10.22], [-1.603, 5.972, -9.933], [-3.184, 9.546, -9.192], [0.018, 3.302, -9.146], [-3.24, 3.27, -9.142], [0.049, 6.32, -9.002], [-3.232, 6.433, -8.993], [-0.014, 1.608, -8.08], [-3.168, 1.616, -8.011], [-3.281, 4.804, -7.905], [-3.157, 8.032, -7.906], [0.02, 4.777, -7.837], [-1.582, 1.611, -6.86], [-4.866, 4.806, -6.816], [-1.558, 8.025, -6.813], [-1.631, 4.798, -6.782], [1.638, 4.801, -6.761], [-4.811, 3.209, -5.673], [1.598, 3.193, -5.658], [1.616, 6.426, -5.678], [-1.608, 3.191, -5.673], [-1.595, 6.416, -5.672], [0.008, 6.413, -4.537], [-3.208, 3.204, -4.536], [-3.201, 6.406, -4.532], [0.002, 0.001, -4.532], [-0.005, 3.205, -4.53], [-3.205, 1.602, -3.399], [-3.205, 4.807, -3.399], [-3.205, 8.012, -3.399], [0.0, 1.602, -3.399], [0.0, 4.807, -3.399], [1.602, 4.807, -2.266], [-1.602, 1.602, -2.266], [-1.602, 4.807, -2.266], [-1.602, 8.012, -2.266], [-4.807, 4.807, -2.266], [1.602, 6.409, -1.133], [-1.602, 3.205, -1.133], [-1.602, 6.409, -1.133], [-4.807, 3.205, -1.133], [1.602, 3.205, -1.133], [-3.205, 6.409, 0.0], [0.0, 0.0, 0.0], [0.0, 3.205, 0.0], [0.0, 6.409, 0.0], [-3.205, 3.205, 0.0], [-3.205, 8.012, 1.133], [0.0, 1.602, 1.133], [0.0, 4.807, 1.133], [-3.205, 1.602, 1.133], [-3.205, 4.807, 1.133], [-1.602, 4.807, 2.266], [-1.602, 8.012, 2.266], [-4.807, 4.807, 2.266], [1.602, 4.807, 2.266], [-1.602, 1.602, 2.266], [-1.602, 6.409, 3.399], [-4.807, 3.205, 3.399], [1.602, 3.205, 3.399], [1.602, 6.409, 3.399], [-1.602, 3.205, 3.399], [-0.001, 3.204, 4.527], [0.001, 6.412, 4.538], [-3.207, 3.211, 4.536], [-3.203, 6.407, 4.531], [0.001, -0.008, 4.538], [-0.01, 4.801, 5.67], [-3.212, 1.613, 5.675], [-3.207, 4.815, 5.674], [-3.197, 7.994, 5.676], [0.005, 1.604, 5.659], [-1.592, 1.636, 6.776], [1.601, 4.756, 6.784], [-1.615, 4.854, 6.812], [-4.812, 4.789, 6.81], [-1.603, 7.993, 6.845], [1.574, 6.396, 7.824], [-1.603, 3.27, 7.924], [-4.817, 6.342, 7.969], [-4.792, 3.197, 7.978], [-1.583, 6.424, 8.032], [3.088, 6.393, 8.994], [0.099, 6.477, 9.067], [-0.022, 3.253, 9.1], [-3.128, 3.141, 9.144], [-3.227, 6.372, 9.151], [-2.795, 1.565, 9.898], [-0.613, 1.638, 10.105], [0.392, 4.88, 10.22], [-3.642, 7.964, 10.236], [-3.019, 4.768, 10.373], [-5.07, 3.424, 10.795], [-0.298, 7.805, 11.792], [-0.425, 5.398, 12.783], [-0.834, 3.289, 12.791], [-5.337, 3.932, 12.844], [1.652, 5.222, 12.906], [-2.662, 8.167, 12.898], [-1.12, 1.118, 12.914], [-3.015, 3.647, 12.937], [1.278, 2.98, 13.004], [-5.335, 3.874, 15.032], [-0.926, 3.356, 15.083], [-0.269, 7.772, 15.14], [-2.757, 5.889, 15.141], [1.643, 5.263, 15.134], [-0.558, 5.574, 15.014], [-1.202, 1.082, 15.044], [1.348, 2.97, 15.057], [-2.499, 8.097, 15.072], [-3.129, 3.626, 15.053], [-0.545, 5.515, 17.258], [-2.512, 8.134, 17.286], [-1.186, 1.072, 17.252], [-3.129, 3.649, 17.246], [1.342, 2.979, 17.252], [-0.245, 7.791, 17.283], [-5.367, 3.946, 17.327], [-0.888, 3.298, 17.341], [-2.804, 5.88, 17.297], [1.677, 5.229, 17.361], [-0.197, 7.81, 19.582], [-5.384, 3.994, 19.604], [-0.875, 3.309, 19.621], [-2.807, 5.823, 19.579], [1.637, 5.226, 19.609], [-3.131, 3.615, 19.525], [1.363, 2.992, 19.526], [-0.575, 5.556, 19.515], [-2.484, 8.114, 19.574], [-1.195, 1.063, 19.522]]}, "structure_relaxed_in_r2scan": {"lattice_angstrom": [[3.205, 6.409, 0.0], [-6.409, 3.205, 0.0], [-0.906, 1.657, 36.831]], "species": ["C", "C", "C", "C", "C", "Nb", "Nb", "Nb", "Nb", "Nb", "Nb", "Nb", "Nb", "Nb", "C", "C", "Nb", "C", "C", "P", "P", "P", "P", "P", "P", "B", "B", "B", "B", "B", "P", "P", "P", "P", "P", "B", "B", "B", "B", "B", "P", "P", "P", "P", "P", "B", "B", "B", "B", "B", "P", "P", "P", "P", "P", "B", "B", "B", "B", "B", "P", "P", "P", "P", "P", "B", "B", "B", "B", "B", "P", "P", "P", "P", "P", "B", "B", "B", "B", "B", "P", "P", "P", "P", "P", "B", "B", "B", "B", "B", "P", "P", "P", "P", "P", "B", "B", "B", "B", "B", "P", "P", "P", "P", "P", "B", "B", "B", "B", "B", "B", "P", "P", "P", "P", "Nb", "P", "Nb", "C", "C", "C", "Nb", "Nb", "Nb", "Nb", "Nb", "Nb", "Nb", "Nb", "Nb", "C", "C", "C", "C", "C", "Nb", "Nb", "Nb", "Nb", "Nb", "C", "C", "C", "C", "C", "Nb", "Nb", "Nb", "Nb", "Nb", "C", "C", "C", "C", "C"], "cartesian_positions_angstrom": [[0.039, 1.658, -15.094], [-1.866, 4.224, -15.092], [-3.796, 6.779, -15.076], [-4.455, 2.294, -15.065], [0.679, 6.151, -15.084], [-1.56, 6.466, -15.201], [0.341, 3.969, -15.111], [-4.041, 4.552, -15.12], [-3.449, 8.97, -15.112], [-2.285, 1.952, -15.104], [0.057, 1.653, -13.045], [-1.804, 4.01, -12.907], [-3.978, 6.708, -12.905], [0.871, 6.218, -12.894], [0.347, 3.869, -12.879], [-3.465, 9.044, -12.86], [-4.54, 2.483, -12.838], [-4.132, 4.569, -12.863], [-2.16, 1.955, -12.821], [-1.558, 6.472, -12.003], [-4.794, 3.037, -10.264], [1.542, 5.943, -10.207], [1.683, 3.634, -10.201], [-1.628, 3.737, -10.182], [-1.603, 6.0, -9.906], [-3.207, 9.547, -9.171], [0.02, 3.306, -9.135], [-3.23, 3.261, -9.115], [0.046, 6.331, -8.985], [-3.238, 6.43, -8.981], [-0.015, 1.612, -8.065], [-3.165, 1.613, -7.987], [-3.281, 4.805, -7.892], [-3.168, 8.026, -7.895], [0.019, 4.781, -7.827], [-1.58, 1.609, -6.848], [-4.868, 4.806, -6.808], [-1.562, 8.025, -6.809], [-1.631, 4.795, -6.771], [1.634, 4.804, -6.747], [-4.812, 3.207, -5.668], [1.592, 3.193, -5.652], [1.617, 6.43, -5.67], [-1.609, 3.188, -5.668], [-1.595, 6.417, -5.668], [0.008, 6.413, -4.536], [-3.208, 3.205, -4.533], [-3.203, 6.406, -4.534], [0.004, -0.001, -4.529], [-0.01, 3.205, -4.528], [-3.205, 1.602, -3.399], [-3.205, 4.807, -3.399], [-3.205, 8.012, -3.399], [0.0, 1.602, -3.399], [0.0, 4.807, -3.399], [1.602, 4.807, -2.266], [-1.602, 1.602, -2.266], [-1.602, 4.807, -2.266], [-1.602, 8.012, -2.266], [-4.807, 4.807, -2.266], [1.602, 6.409, -1.133], [-1.602, 3.205, -1.133], [-1.602, 6.409, -1.133], [-4.807, 3.205, -1.133], [1.602, 3.205, -1.133], [-3.205, 6.409, 0.0], [0.0, 0.0, 0.0], [0.0, 3.205, 0.0], [0.0, 6.409, 0.0], [-3.205, 3.205, 0.0], [-3.205, 8.012, 1.133], [0.0, 1.602, 1.133], [0.0, 4.807, 1.133], [-3.205, 1.602, 1.133], [-3.205, 4.807, 1.133], [-1.602, 4.807, 2.266], [-1.602, 8.012, 2.266], [-4.807, 4.807, 2.266], [1.602, 4.807, 2.266], [-1.602, 1.602, 2.266], [-1.602, 6.409, 3.399], [-4.807, 3.205, 3.399], [1.602, 3.205, 3.399], [1.602, 6.409, 3.399], [-1.602, 3.205, 3.399], [-0.001, 3.207, 4.523], [0.002, 6.409, 4.539], [-3.208, 3.207, 4.535], [-3.203, 6.411, 4.532], [-0.0, -0.006, 4.536], [-0.007, 4.798, 5.666], [-3.21, 1.613, 5.672], [-3.203, 4.813, 5.669], [-3.199, 7.999, 5.675], [0.006, 1.607, 5.651], [-1.588, 1.636, 6.769], [1.6, 4.76, 6.784], [-1.61, 4.843, 6.811], [-4.813, 4.789, 6.801], [-1.604, 8.001, 6.835], [1.581, 6.4, 7.811], [-1.59, 3.26, 7.924], [-4.81, 6.345, 7.964], [-4.794, 3.202, 7.955], [-1.579, 6.426, 8.003], [3.09, 6.408, 8.996], [0.099, 6.489, 9.043], [-0.013, 3.243, 9.11], [-3.131, 3.148, 9.111], [-3.212, 6.381, 9.135], [-2.842, 1.579, 9.876], [-0.602, 1.622, 10.106], [0.394, 4.883, 10.182], [-3.626, 7.973, 10.206], [-2.986, 4.795, 10.342], [-4.965, 3.412, 10.795], [-0.295, 7.819, 11.766], [-0.402, 5.412, 12.763], [-0.818, 3.299, 12.824], [-5.335, 3.949, 12.836], [1.658, 5.212, 12.882], [-2.662, 8.193, 12.835], [-1.138, 1.125, 12.89], [-2.996, 3.682, 12.893], [1.269, 2.976, 12.976], [-5.302, 3.879, 15.025], [-0.915, 3.348, 15.079], [-0.258, 7.779, 15.104], [-2.733, 5.913, 15.124], [1.676, 5.275, 15.072], [-0.539, 5.58, 15.005], [-1.176, 1.078, 15.025], [1.375, 2.98, 15.019], [-2.482, 8.107, 15.03], [-3.106, 3.646, 15.026], [-0.54, 5.542, 17.248], [-2.48, 8.131, 17.286], [-1.167, 1.088, 17.237], [-3.111, 3.644, 17.239], [1.37, 2.998, 17.252], [-0.225, 7.809, 17.249], [-5.346, 3.954, 17.286], [-0.859, 3.312, 17.29], [-2.788, 5.881, 17.26], [1.7, 5.232, 17.294], [-0.184, 7.826, 19.515], [-5.366, 3.99, 19.525], [-0.864, 3.311, 19.534], [-2.769, 5.842, 19.498], [1.666, 5.219, 19.535], [-3.099, 3.63, 19.494], [1.373, 3.001, 19.495], [-0.547, 5.556, 19.485], [-2.467, 8.127, 19.531], [-1.179, 1.079, 19.488]]}}], "notes_on_the_results": {"notes": ["in cells 1 and 2 the two interfaces together are rich in the semiconductor's anions, as the search could choose among a face's endings and add atoms; a real contact with fewer to draw on could have another barrier", "the search could add or remove atoms at the chemical potentials given, as if from a reservoir, and the interface energy includes what that gained; had the two crystals been their only source, with pure elements left over, the same cells would give 2.30 J/m², or less if those elements reacted in turn"]}, "run_times": ["structure search with the learned potential PET-MAD, 2 runs (120 to 155 atoms): 801 to 1,163 s each on 16 vCPUs (AMD EPYC).", "r²SCAN relaxation in our DFT code, 2 runs (120 to 155 atoms): 116 to 268 s each on 16 vCPUs (AMD EPYC).", "r²SCAN single point in our DFT code (120 atoms): 391 s on 16 vCPUs (Intel Xeon).", "r²SCAN single point in our DFT code (155 atoms): 261 s on 16 vCPUs (Intel Xeon)."]}